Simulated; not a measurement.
{"formula": "LaYGe2", "space_group": "Amm2", "property": "relaxed structure and formation energy", "method": {"name": "r²SCAN", "program": "dft", "known_error": "On alloys and other crystals with few anions or none in our tests, it missed measured formation enthalpies by 0.05 eV per atom and volumes by 1.5% on average. Its competing phases and elements may have used any of our builds. Put on one zero, their energies agreed within 0.13 meV per atom in nine of ten, but about one magnetic run in fifty ended in another state."}, "notes": ["A learned potential took the relaxation's first steps, and DFT finished it. No distortion of lower symmetry was looked for, except any that an order of spins or orbitals brings, so the crystal may be unstable against one.", "The hull is built from a list of measured and predicted phases of these elements, in the same method. Most of those were relaxed by a learned potential and then loosely by DFT, which in a few left the potential's cell as it was.", "In our tests the cohesive energies of 22 transition metals missed by 0.4 eV per atom on average, and a compound carries its elements' errors in proportion.", "The states at the Fermi level are averaged over about 0.1 eV.", "A label such as Ge1 counts that element's sites, in the structure's order.", "The formation energy is relative to double hcp La, hcp Y (ferromagnetic in r²SCAN, unlike the real metal; the moments lower that metal by about 40 meV per Y atom) and diamond Ge.", "Our list of phases has no other structure of this formula, so none was compared."], "caution": "Some of these results are doubtful; see the notes after them.", "values": {"formation_energy_eV_per_atom": -0.915, "energy_above_hull_meV_per_atom": 50, "cohesive_energy_eV_per_atom": 4.87, "band_gap_eV": 0.0, "states_at_fermi_level_per_eV_per_atom": 0.55, "unenhanced_sommerfeld_coefficient_mJ_per_K2_per_mol_of_atoms": 1.3, "density_g_per_cm3": 6.19, "volume_Å3_per_atom": 25.04, "magnetic_order": "ferromagnetic", "kind_of_order_is_decided_in_this_method": false, "net_moment_μB_per_formula_unit": 0.23, "dimensions_of_bonding": 3, "is_polar": true, "nearest_neighbours_Å": {"Ge–Ge": 2.7, "La–Ge": 3.06, "Y–Ge": 3.06}, "neighbours": {"La": "7 Ge (1 at 3.06, 4 at 3.09 and 2 at 3.34 Å) and 6 Y (2 at 3.67 and 4 at 3.91 Å)", "Y": "7 Ge (4 at 3.06, 1 at 3.19 and 2 at 3.24 Å) and 6 La (2 at 3.67 and 4 at 3.91 Å)", "Ge1": "2 Ge at 2.70 Å (97° apart), 3 La (1 at 3.06 and 2 at 3.34 Å) and 4 Y at 3.06 Å", "Ge2": "2 Ge at 2.70 Å (97° apart), 4 La at 3.09 Å and 3 Y (1 at 3.19 and 2 at 3.24 Å)"}, "lowest_mixture_of_other_formulas": [{"formula": "La2Y3Ge4", "space_group": "P2_1/c", "share_of_atoms": 0.643, "formation_energy_eV_per_atom": -1.013, "structure_is_from": "Alexandria"}, {"formula": "La3Ge5", "space_group": "Fdd2", "share_of_atoms": 0.286, "formation_energy_eV_per_atom": -0.855, "structure_is_from": "the Materials Project"}, {"formula": "YGe", "space_group": "Cmcm", "share_of_atoms": 0.071, "formation_energy_eV_per_atom": -0.977, "structure_is_from": "the Materials Project"}], "energy_above_that_mixture_meV_per_atom": 50}, "structure": {"cell": {"a": 4.057, "b": 4.448, "c": 11.098}, "sites": [["La", "2a", 0, 0, 0], ["Y", "2b", 0.5, 0, 0.2757], ["Ge", "2a", 0, 0, 0.7243], ["Ge", "2b", 0.5, 0, 0.5636]], "relaxed_in": "r²SCAN", "before_relaxation": {"source": "a calculated one from the Alexandria database", "space_group": "Amm2", "cell": {"a": 4.065, "b": 4.469, "c": 11.085}, "sites": [["La", "2a", 0, 0, 0], ["Y", "2b", 0.5, 0, 0.2748], ["Ge", "2a", 0, 0, 0.7236], ["Ge", "2b", 0.5, 0, 0.5608]]}}, "notes_on_the_results": {"notes": ["The magnetic order is undecided, since a rougher run with opposed spins, which are slight within the atomic spheres, ended near or below parallel spins and wasn't followed up. DFT often gives a metal weak moments that the real one lacks, so this one's may not be real."]}, "run_times": {"relaxation_and_ground_state": ["The learned potential PET-MAD, first guess at the structure, which DFT may not use (4 atoms): 9 s on 4 vCPUs (Intel Xeon).", "r²SCAN single point, 8 runs: from 9 s (4 atoms, 336 k-points, light settings) to 27 s (8 atoms, 192 k-points, spin-polarised, light settings) on 4 vCPUs (AMD EPYC), summing to 2.4 min.", "r²SCAN single point (8 atoms, 192 k-points, spin-polarised, light settings): 9 s on 16 vCPUs (AMD EPYC).", "r²SCAN relaxation, 2 runs (4 atoms, spin-polarised, 5 steps): 15 s (420 k-points) and 90 s (2,048 k-points) on 16 vCPUs (AMD EPYC).", "r²SCAN single point with band energies (4 atoms, 2,048 k-points, bands at 347 k-points, spin-polarised): 35 s on 16 vCPUs (AMD EPYC).", "Together these used 50 vCPU-minutes."]}}